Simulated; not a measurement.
{"formula": "LiGeSe2", "space_group": "P-1", "property": "point defect", "of": {"defect": "I on Se's site", "site": ["Se", "2i", 0.2605, 0.6643, 0.0712]}, "method": {"name": "r²SCAN supercell at one k-point, searched from several starting structures in PBEsol, corrected for its size, and set against HSE06's band edges", "program": "VASP 6.6.1, with our DFT code for the band edges and the permittivity, and pydefect 0.10.1 for the correction"}, "notes": ["Only the nearest neighbours are listed, so longer bonds may be left out.", "The remaining notes are on the crystal's structure and ground state.", "The gap in r²SCAN is typically 20 to 30% too narrow, by our tests."], "caution": "Some of these results are doubtful; see the notes after them.", "structure": {"cell": {"a": 6.873, "b": 8.739, "c": 10.722, "alpha": 74.21, "beta": 76.09, "gamma": 68.93}, "sites": [["Li", "1a", 0, 0, 0], ["Li", "1f", 0.5, 0, 0.5], ["Li", "2i", 0.0093, 0.3525, 0.6913], ["Li", "2i", 0.4697, 0.3136, 0.176], ["Ge", "2i", 0.0405, 0.0275, 0.2948], ["Ge", "2i", 0.0521, 0.742, 0.5962], ["Ge", "2i", 0.0674, 0.616, 0.947], ["Se", "2i", 0.231, 0.3289, 0.4197], ["Se", "2i", 0.2391, 0.1417, 0.0957], ["Se", "2i", 0.2438, 0.0181, 0.7482], ["Se", "2i", 0.2605, 0.6643, 0.0712], ["Se", "2i", 0.2735, 0.5305, 0.7441], ["Se", "2i", 0.2945, 0.7849, 0.3965]], "relaxed_in": "r²SCAN", "starting_structure": "a measured one from the Crystallography Open Database"}, "values": {"host_band_gap_eV": 2.06, "stable_charges": null, "transition_levels": [{"charges": "+1/0", "above_valence_band_eV": null, "below_conduction_band_eV": null}, {"charges": "0/-1", "above_valence_band_eV": null, "below_conduction_band_eV": null}], "formation_energy_with_fermi_level_at_valence_band_top_eV": {"+1": -0.15, "0": null, "-1": 2.86}, "formation_energy_with_fermi_level_in_mid_gap_eV": null, "growth_for_these_energies": {"favours_the_defect": "most", "chemical_potentials_from_elements_at_0_K_eV": {"I": -1.06, "Se": -0.49}, "in_equilibrium_with": ["elemental Ge", "I₂ gas at 1000 K and 1 bar", "solid Li₄GeSe₄ (structure by analogy)"]}, "unpaired_electrons": {"+1": 0, "0": 1, "-1": 0}}, "ground_state": {"method": "r²SCAN", "program": "our DFT code", "energy_above_hull_meV_per_atom": 0, "magnetic_order": "none"}, "notes_on_the_results": {"notes": ["Charges from +1 to −1 were calculated, in a supercell of 72 atoms whose images lie 11.8 Å apart. There, at one mean-value k-point, away from Γ, VASP relaxed 13 defect structures with PBEsol, and then, with r²SCAN, the best at each charge that the defect held. A relaxation stops, often at its first step in the second functional, once it is predicted to gain under 4 meV more in the first or 8 meV in the second, and that gain is counted. One that runs out of steps may have up to 50 meV left. The size correction (after Kumagai and Oba) uses a static permittivity of 11 to 22 by axis. Of three sites it is on the one that is lowest at a charge of +1, by 0.03 and 0.70 eV in PBEsol. Its other charges were started only there, and on another site its levels may differ. Of the six sites that Se has, only three were calculated.", "Aligned by the mean electrostatic potential, HSE06's valence-band top lies 0.30 eV below r²SCAN's, and its conduction-band bottom 0.20 eV above r²SCAN's, whose gap is 1.56 eV with the supercell's settings. Unless it is said below, a deep level stays put while those edges move, so its depth changes by that edge's shift.", "At a charge of +1, it has 1 Ge at 2.61 Å and 3 Li at 3.05 to 3.16 Å, where Se had 1 Ge at 2.30 Å and 3 Li at 2.77 to 2.85 Å. At a charge of −1, it has 4 Li at 3.01 to 3.32 Å, 1 Ge at 3.14 Å and 3 Se at 3.32 to 3.60 Å, where Se had 1 Ge at 2.30 Å and 4 Li at 2.77 to 2.91 Å, and lies 0.9 Å off the site. At a charge of 0 the defect has the localised electron. 26% of its orbital is on one Ge, with 19% on one I, 29% in all on three Se and 7% on another Ge nearby. The first Ge's 2 bonds to Se, of 2.39 Å, lengthen by 0.09 Å, its bond to Ge, of 2.43 Å, lengthens by 0.03 Å, and its bond to I, of 2.61 Å, lengthens by 0.23 Å.", "The following capture's numbers are only for information, and aren't settled, since the energy of one of its two charges isn't. At a charge of 0 the defect can capture a hole from the valence-band top, which frees 1.42 eV. The atoms then move, by 6.1 amu^½ Å in mass-weighted distance, and give 0.67 eV to phonons, so the emission peaks at 0.74 eV. Of that relaxation, 0.14 eV is the correction for the cell's size, mostly for the ions' polarisation beyond it. The motion and its forces are only those within the cell. By the forces that set off that motion, the phonons' mean energy is 17 meV, and so the Huang–Rhys factor is 39. That makes the band 0.25 eV wide at half its height in the cold, and 0.45 eV at 300 K. The two states' parabolas cross 0.21 eV up, which is the classical barrier to capture without light. Any error in HSE06's gap passes into these energies.", "At a charge of 0 the electron is loosely trapped. In our tests such ones came out up to 1.1 eV deeper than in HSE06, so that charge's energy and levels aren't settled. That charge may be the lowest in mid-gap, so the energy there isn't settled.", "These numbers aren't settled, and are only for information. The charges that came out stable are +1, 0 and −1. With the Fermi level at the valence-band top, the formation energy came out at 1.26 eV at a charge of 0. A localised carrier's energy is from an orbital of the distorted cell without it, and moves with its band edge from r²SCAN to HSE06. Counted from the valence-band top, the runs put the level (+1/0) at 1.42 eV and the level (0/−1) at 1.60 eV. In mid-gap the formation energy came out at 0.88 eV.", "I₂ is taken as no richer than at 1000 K and 1 bar, and all else is at 0 K. With the Fermi level less than 0.15 eV above the valence-band top its energy is below zero, so it would form until it had pushed the Fermi level back. The supercell's shape and volume were held, and the strain around this I reaches its images, so the formation energies may be too high or too low."], "on_the_method": {"known_error": "Twenty donors' levels were 0.15 eV from measured ones on average, but the seven deeper than 0.1 eV were 0.4 off and the worst 1.4; formation energies were 0.5 eV off for Schottky and Frenkel pairs, nearly all in halides, and a like calculation of neutral oxygen vacancies was 0.8 eV off."}}, "run_times": {"this_property": ["Our DFT code, r²SCAN single point (24 atoms, 18 k-points): 18 s on 4 vCPUs (AMD EPYC).", "Our DFT code, HSE06 single point with band energies (24 atoms, 18 k-points, bands at 4 k-points): 3.5 min on 32 vCPUs (AMD EPYC).", "Our DFT code, r²SCAN single point with band energies (24 atoms, 48 k-points, bands at 4 k-points): 17 s on 16 vCPUs (AMD EPYC).", "Our DFT code, r²SCAN DFPT Γ-point phonons, permittivity and Born charges with their ground state (24 atoms, 30 k-points, further k-points of its own for the field's response): 5.2 min on 16 vCPUs (AMD EPYC).", "Our DFT code, r²SCAN DFPT Γ-point phonons with their ground state (24 atoms, 120 k-points): 8.8 min on 16 vCPUs (AMD EPYC).", "pydefect, finite-size charge corrections, 27 runs: 2 to 5 s each on 4 vCPUs (AMD EPYC), summing to 86 s.", "Its runs, timed or not, include those on the perfect crystal, and any on an element, but not those behind its hull of competing phases."]}}